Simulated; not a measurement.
{"formula": "C7H6Cl2N2S", "space_group": "P-1", "property": "relaxed structure and formation energy", "method": {"name": "r²SCAN+rVV10", "program": "dft", "known_error": "On molecular and organic crystals with hydrogen in our tests, none with a Hubbard U, it put 14 formation energies 0.1 eV per atom below their measured enthalpies, and made volumes 5% too small, on average. Its competing phases and elements may have used any of our builds. Put on one zero, their energies agreed within 0.13 meV per atom in nine of ten, but about one magnetic run in fifty ended in another state."}, "notes": ["The hull is built from a list of measured and predicted phases of these elements, in the same method. Most of those were relaxed by a learned potential and then loosely by DFT, which in a few left the potential's cell as it was.", "The formation energy leaves out zero-point energy, which matters with so much hydrogen, and in our tests those of compounds rich in N–H bonds lay 0.06 to 0.19 eV per atom below their measured enthalpies.", "The cohesive energy is relative to free atoms, and not to free molecules.", "An organic compound can lie far above the hull and still keep, since its bonds change only over high barriers.", "The groups are judged by their atoms' distances, and leave out bonds to metals.", "A label such as C1 counts that element's sites, in the structure's order.", "The formation energy is relative to graphite, H₂ molecules, N₂ molecules, orthorhombic S₈ and Cl₂ molecules.", "Our list of phases has no other structure of this formula, so none was compared.", "In a crystal of molecules, the gap in r²SCAN+rVV10 was typically 35 to 45% narrower than by G₀W₀ in our tests."], "values": {"formation_energy_eV_per_atom": -0.105, "energy_above_hull_meV_per_atom": 264, "cohesive_energy_eV_per_atom": 4.73, "band_gap_eV": 3.36, "gap_is_direct": false, "least_direct_gap_eV": 3.42, "density_g_per_cm3": 1.71, "volume_Å3_per_atom": 11.9, "magnetic_order": "none", "covalent_groups_of_non_metals_per_formula_unit": {"C7H6Cl2N2S": 1}, "dimensions_of_bonding": 0, "is_polar": false, "nearest_neighbours_Å": {"H–N": 1.01, "C–H": 1.08, "C–N": 1.33, "C–C": 1.39, "C–S": 1.7, "C–Cl": 1.72}, "neighbours": {"C1, C5 and C6": "1 H at 1.08 Å and 2 C at 1.39 Å (C–C–C 120°)", "C2 and C3": "2 C at 1.39 to 1.40 Å (120° apart) and 1 Cl at 1.72 to 1.73 Å", "C4": "2 C at 1.39 Å and 1 N at 1.42 Å", "C7": "2 N at 1.33 and 1.35 Å (119° apart) and 1 S at 1.70 Å", "H1, H4 and H6": "1 C at 1.08 Å", "H2": "1 N at 1.01 Å, facing 1 Cl at 2.57 Å (N–H···Cl 163°)", "H3 and H5": "1 N at 1.02 to 1.03 Å, facing 1 S at 2.30 to 2.36 Å (N–H···S 167 to 170°)", "N1": "2 H at 1.01 and 1.02 Å (118° apart) and 1 C at 1.33 Å", "N2": "1 H at 1.03 Å and 2 C at 1.35 and 1.42 Å (C–N–C 125°)", "S": "1 C at 1.70 Å", "Cl1 and Cl2": "1 C at 1.72 to 1.73 Å"}, "lowest_mixture_of_other_formulas": [{"formula": "NH4Cl", "space_group": "P-43m", "share_of_atoms": 0.5, "formation_energy_eV_per_atom": -0.706, "structure_is_from": "the Materials Project"}, {"formula": "C", "share_of_atoms": 0.389}, {"formula": "S2Cl2", "space_group": "Fdd2", "share_of_atoms": 0.056, "formation_energy_eV_per_atom": -0.269, "structure_is_from": "the Materials Project"}, {"formula": "N2", "space_group": "P4_2/mnm", "share_of_atoms": 0.028, "formation_energy_eV_per_atom": -0.047, "structure_is_from": "the Materials Project"}, {"formula": "S", "share_of_atoms": 0.028}], "energy_above_that_mixture_meV_per_atom": 264}, "measured": ["Measured at 291 K: a = 5.817 Å, b = 8.489 Å, c = 9.771 Å, α = 107.04°, β = 94.47° and γ = 94.78° (Shi et al., Acta Crystallographica E, 2009; COD 2223275). The relaxed volume is 6.2% smaller. In the measured cell, the relaxed fractional coordinates put every atom but H within 0.12 Å of its measured place, and every H within 0.21 Å. A measured place of H is often rough, above all where it was found with X-rays, which hardly see H and put it too near the atom that it is bonded to.", "Measured: volume 12.70 Å³/atom (291 K, diffraction)."], "structure": {"cell": {"a": 5.628, "b": 8.439, "c": 9.503, "alpha": 106.07, "beta": 97.28, "gamma": 92.86}, "sites": [["C", "2i", 0.048, 0.4341, 0.259], ["C", "2i", 0.1051, 0.8037, 0.0101], ["C", "2i", 0.1053, 0.2994, 0.0087], ["C", "2i", 0.1601, 0.6701, 0.7592], ["C", "2i", 0.1798, 0.4189, 0.1431], ["C", "2i", 0.2381, 0.7882, 0.8943], ["C", "2i", 0.3665, 0.7704, 0.5834], ["H", "2i", 0.1066, 0.5272, 0.3634], ["H", "2i", 0.1281, 0.9268, 0.6787], ["H", "2i", 0.3171, 1.0065, 0.5783], ["H", "2i", 0.3417, 0.4998, 0.1564], ["H", "2i", 0.3603, 0.5361, 0.6019], ["H", "2i", 0.4033, 0.8665, 0.9095], ["N", "2i", 0.2584, 0.9097, 0.6133], ["N", "2i", 0.3004, 0.6505, 0.643], ["S", "2i", 0.4173, 0.2593, 0.5294], ["Cl", "2i", 0.2074, 0.9491, 0.1776], ["Cl", "2i", 0.2747, 0.2796, 0.8668]], "relaxed_in": "r²SCAN+rVV10", "before_relaxation": {"source": "a measured one from the Crystallography Open Database", "space_group": "P-1", "cell": {"a": 5.817, "b": 8.489, "c": 9.771, "alpha": 107.04, "beta": 94.47, "gamma": 94.78}, "sites": [["C", "2i", 0.0398, 0.4331, 0.262], ["C", "2i", 0.1023, 0.7971, 0.0034], ["C", "2i", 0.1046, 0.3052, 0.017], ["C", "2i", 0.1662, 0.6685, 0.7584], ["C", "2i", 0.1748, 0.4205, 0.1493], ["C", "2i", 0.2383, 0.7836, 0.8921], ["C", "2i", 0.3732, 0.7709, 0.5853], ["H", "2i", 0.0879, 0.5101, 0.3515], ["H", "2i", 0.159, 0.922, 0.673], ["H", "2i", 0.308, 0.986, 0.583], ["H", "2i", 0.3127, 0.4897, 0.1628], ["H", "2i", 0.371, 0.561, 0.613], ["H", "2i", 0.3777, 0.8512, 0.9062], ["N", "2i", 0.2718, 0.9075, 0.6191], ["N", "2i", 0.3073, 0.6521, 0.6444], ["S", "2i", 0.42, 0.2578, 0.5304], ["Cl", "2i", 0.1974, 0.94, 0.1694], ["Cl", "2i", 0.2777, 0.2881, 0.8784]]}}, "notes_on_the_results": {"notes": ["DFT reaches this structure both by itself and after a learned potential has taken the relaxation's first steps. No distortion of lower symmetry was looked for, except any that an order of spins or orbitals brings, so the crystal may be unstable against one.", "Its volume ends 6% smaller than in the measured structure from which it began. The calculation leaves out thermal and zero-point expansion.", "The strongest bonds, judged by their lengths, form separate C₇H₆N₂SCl₂ groups, and the shortest contact between those is H–S at 2.30 Å. Between atoms other than H it is N–S at 3.30 Å.", "No moments survive from a start with parallel spins.", "The band gap is indirect, from a point near k = (0.08, 0.39, −0.01) to a point near k = (0.43, −0.2, 0.2). The least direct gap lies at a point near k = (0.5, 0.07, −0.32). Here k is in the reciprocal axes of the conventional cell."]}, "run_times": {"relaxation_and_ground_state": ["The learned potential PET-MAD, first guess at the structure, which DFT may not use (36 atoms): 17 s on 4 vCPUs (Intel Xeon).", "r²SCAN+rVV10 single point, 2 runs (36 atoms, 24 k-points, spin-polarised): 10 to 11 s each on 16 vCPUs (AMD EPYC).", "r²SCAN+rVV10 relaxation, 5 runs (36 atoms): from 8 s (24 k-points, 2 steps) to 22 s (24 k-points, 11 steps) on 16 vCPUs (AMD EPYC), summing to 73 s.", "r²SCAN+rVV10 single point with band energies, 3 runs (36 atoms, 24 k-points): from 7 s (bands at 15 k-points) to 13 s (bands at 114 k-points) on 16 vCPUs (AMD EPYC), summing to 32 s.", "Together these used 35 vCPU-minutes."]}}